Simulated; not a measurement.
{"formula": "TaW3Mo8", "space_group": "Cmmm", "property": "orbital make-up of the electronic states", "method": {"name": "r²SCAN, with Löwdin's projections of the states", "program": "our DFT code", "known_error": "In our tests on 61 crystals, our DFT code and VASP agreed within 0.05 eV on a centre and 1 point on a share nine times in ten, but another choice of orbitals often changes a share by 10 to 60% of itself, and typically moves a centre by 0.1 eV, or by 0.3 for an early metal's d and 0.7 for a metal's p."}, "notes": ["Our DFT code projects the states on free atoms' orbitals, made orthogonal by Löwdin's method, and our own script averages over energy, so counts and shares are approximate.", "A shell's centre is the mean energy of the middle 80% of its filled states, over all its element's atoms, and its marks are the means around their 10% and 90% points. Its count includes its share of the bonds, so a formally empty shell has one too.", "Energies are from the Fermi level, and states are counted down to −17 eV. A shell may have gaps between its marks, so its centre is a mean and needn't be a level. Weight in a distant band can pull a mark far out, and the centre too.", "Densities of states are of both spins, and are converged to about 5%, except beside narrow peaks and in dips. Those at the Fermi level are averaged over about 0.1 eV, so beside a steep edge they take in its tail.", "The rest of the states lies in shells that aren't named, such as most elements' outer s, or in no orbital, as between the atoms. Most metals' empty p shells aren't projected on, so their neighbours' counts and shares take in part of that weight.", "These states are calculated without spin–orbit coupling, which would split Ta 5d and W 5d."], "caution": "The crystal's structure or ground state is in some doubt; see the notes after the results.", "values": {"filled_shells": {"Ta 5d": {"electrons_per_atom": 3.9, "centre_eV": -2.66, "lower_mark_eV": -4.6, "upper_mark_eV": -0.9}, "W 5d": {"electrons_per_atom": 4.9, "centre_eV": -3.11, "lower_mark_eV": -5.1, "upper_mark_eV": -1.2}, "Mo 4d": {"electrons_per_atom": 5.2, "centre_eV": -2.89, "lower_mark_eV": -4.8, "upper_mark_eV": -1.1}}, "states_at_the_fermi_level_per_eV_per_atom": 0.46, "mean_states_per_eV_per_atom_in_ranges_from_the_fermi_level": {"−1.5 to 0 eV": 0.61, "−0.3 to 0 eV": 0.44, "0 to 0.3 eV": 0.53, "0 to 1.5 eV": 0.8}, "shares_at_the_fermi_level_percent": {"Mo 4d": 60, "W 5d": 19, "Ta 5d": 7, "the rest": 14}, "states_at_the_fermi_level_per_eV_per_atom_of_its_element": {"Ta 5d": 0.37, "W 5d": 0.35, "Mo 4d": 0.41}}, "structure": {"cell": {"a": 4.475, "b": 9.506, "c": 8.959}, "sites": [["Ta", "2a", 0, 0, 0], ["W", "2d", 0, 0, 0.5], ["W", "4j", 0, 0.3333, 0.5], ["Mo", "4i", 0, 0.3309, 0], ["Mo", "4l", 0, 0.5, 0.2499], ["Mo", "8n", 0, 0.1674, 0.2525]], "relaxed_in": "r²SCAN", "starting_structure": "a calculated one from the Alexandria database"}, "ground_state": {"method": "r²SCAN", "program": "our DFT code", "energy_above_hull_meV_per_atom": 11, "magnetic_order": "none"}, "notes_on_the_results": {"notes": ["Within 1.5 eV of the Fermi level the density of states, per eV and atom and averaged over about 0.1 eV, is highest (1.34) at the lower end of that range. Within 1.5 eV of the Fermi level it is lowest (0.41) at −0.70 eV.", "The remaining notes are on the crystal's structure and ground state.", "Another structure of this formula, one built by analogy with a form of TaNb₃Mo₈, in space group Immm, lies 9 meV per atom below the crystal."]}, "run_times": {"this_property": ["Our DFT code, r²SCAN single point with density of states (12 atoms, 324 k-points, 2,048-point k-mesh for the density of states): 59 s on 16 vCPUs (Intel Xeon)."]}}